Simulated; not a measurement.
{"formula": "Ba2YbBiO6", "space_group": "R-3", "property": "infrared spectrum", "method": {"name": "r²SCAN, from the harmonic vibrations at Γ and the Born charges, with those charges from Berry phases, and with the electronic permittivity in PBEsol+U (U = 5.4 eV on Yb)", "program": "dft", "known_error": "In our tests of r²SCAN on 200 measured infrared and Raman lines of 41 crystals, half of the frequencies were within 1.6% and nine in ten within 7%, soft ones worst, but no intensity was compared with a measurement; none of those tests was on a magnet."}, "notes": ["By symmetry, the optical modes are 4Ag + 4Eg, seen in Raman spectra alone; and 5Au + 5Eu, seen in infrared spectra alone.", "Only a few kinds of bond are examined in naming a mode's motion, so it may also stretch others.", "The magnetic order has less symmetry than the atoms, and the modes are averaged over its domains, so any splitting that it causes is left out.", "The lines are at their harmonic, transverse frequencies. Stability away from Γ wasn't calculated. Intensities are areas, averaged over directions and for a mole of the formula as it's written. A relative one has the largest as 100, and is null where symmetry forbids the line. Brackets give the direction of the field that is absorbed. Only the main shares of the kinetic energy are given.", "The values leave out spin–orbit coupling.", "The remaining notes are on the crystal's structure and ground state.", "r²SCAN binds trivalent Yb too weakly, by about 0.6 eV for each Yb atom beyond its usual error, and divalent YbCl₂ by 0.4, in our tests against measurement. It also puts Yb's filled 4f levels too high, which narrows the gap of a compound of divalent Yb or closes it.", "Beside the open 4f shell of trivalent Ce, Eu or Yb, the gap in r²SCAN usually opens at the 4f levels, and was 4 to 8 times too narrow in our tests on five oxides.", "With spin–orbit coupling a gap in r²SCAN is usually too narrow, so it needn't be nearer the real one than the gap without.", "r²SCAN can choose the wrong magnetic order, or give one to a crystal that really has none."], "caution": "Some of these results are doubtful; see the notes after them.", "values": {"infrared_active_lines": 10, "strongest_line_cm-1": 550, "its_intensity_km_per_mol": 2189, "total_intensity_km_per_mol": 8227, "highest_polar_longitudinal_frequency_cm-1": 634, "lines": [{"frequency_cm-1": 35, "symmetry": "Eg", "relative_intensity": null, "raman_active": true, "kinetic_energy": "O 94%"}, {"frequency_cm-1": 94, "symmetry": "Ag", "relative_intensity": null, "raman_active": true, "kinetic_energy": "Ba 99%"}, {"frequency_cm-1": 95, "symmetry": "Au (∥ c)", "relative_intensity": 14, "raman_active": false, "kinetic_energy": "Ba 61%, O 16%, Bi 16%"}, {"frequency_cm-1": 107, "symmetry": "Eg", "relative_intensity": null, "raman_active": true, "kinetic_energy": "Ba 94%"}, {"frequency_cm-1": 109, "symmetry": "Eu (⊥ c)", "relative_intensity": 19, "raman_active": false, "kinetic_energy": "Ba 62%, Bi 16%"}, {"frequency_cm-1": 134, "symmetry": "Ag", "relative_intensity": null, "raman_active": true, "kinetic_energy": "O 100%"}, {"frequency_cm-1": 173, "symmetry": "Au (∥ c)", "relative_intensity": 18, "raman_active": false, "kinetic_energy": "Yb 67%, O 21%"}, {"frequency_cm-1": 174, "symmetry": "Eu (⊥ c)", "relative_intensity": 39, "raman_active": false, "kinetic_energy": "Yb 61%, O 24%"}, {"frequency_cm-1": 200, "symmetry": "Eu (⊥ c)", "relative_intensity": 1, "raman_active": false, "kinetic_energy": "O 91%"}, {"frequency_cm-1": 237, "symmetry": "Au (∥ c)", "relative_intensity": 23, "raman_active": false, "kinetic_energy": "O 81%, Bi 19%"}, {"frequency_cm-1": 240, "symmetry": "Au (∥ c)", "relative_intensity": 15, "raman_active": false, "kinetic_energy": "O 73%, Bi 24%"}, {"frequency_cm-1": 251, "symmetry": "Eu (⊥ c)", "relative_intensity": 95, "raman_active": false, "kinetic_energy": "O 65%, Bi 32%"}, {"frequency_cm-1": 320, "symmetry": "Ag", "relative_intensity": null, "raman_active": true, "kinetic_energy": "O 99%"}, {"frequency_cm-1": 334, "symmetry": "Eg", "relative_intensity": null, "raman_active": true, "kinetic_energy": "O 99%"}, {"frequency_cm-1": 510, "symmetry": "Eg", "relative_intensity": null, "raman_active": true, "kinetic_energy": "O 100%", "motion": "stretches Bi–O and Yb–O"}, {"frequency_cm-1": 544, "symmetry": "Au (∥ c)", "relative_intensity": 51, "raman_active": false, "kinetic_energy": "O 96%", "motion": "stretches Bi–O and Yb–O"}, {"frequency_cm-1": 550, "symmetry": "Eu (⊥ c)", "relative_intensity": 100, "raman_active": false, "kinetic_energy": "O 97%", "motion": "stretches Bi–O and Yb–O"}, {"frequency_cm-1": 676, "symmetry": "Ag", "relative_intensity": null, "raman_active": true, "kinetic_energy": "O 100%", "motion": "stretches Bi–O and Yb–O"}]}, "structure": {"cell": {"a": 6.056, "c": 14.709}, "sites": [["Ba", "6c", 0, 0, 0.2504], ["Yb", "3a", 0, 0, 0], ["Bi", "3b", 0, 0, 0.5], ["O", "18f", 0.0079, 0.4654, 0.2486]], "relaxed_in": "r²SCAN", "starting_structure": "a calculated one from the Materials Project"}, "ground_state": {"method": "r²SCAN", "program": "dft", "energy_above_hull_meV_per_atom": 0, "magnetic_order": "antiferromagnetic"}, "notes_on_the_results": {"notes": ["HSE06 gave no electronic permittivity. The electrons did not reach self-consistency. So PBEsol stood in for HSE06, with a U of 5.4 eV on Yb. In our tests PBEsol+U's value was 8 to 34% above HSE06's in seven magnets, and 81% in one with a narrow gap, so it doesn't compare well with another crystal's in HSE06.", "The second strongest line, at 251 cm⁻¹, is 95% as strong as the strongest, so a small error could make them change places.", "The Born charges, as means over directions and each element's atoms, are 2.70 for Ba, 4.35 for Yb, 5.00 for Bi and −2.46 for O. A line's dipole needn't follow from the mean Born charges, since their principal values run from −3.51 to −1.90 for O."]}, "run_times": {"this_property": ["r²SCAN finite-difference Γ-point phonons with their ground state (20 atoms, 72 k-points, spin-polarised): 98 min on 16 vCPUs (AMD EPYC).", "r²SCAN single point with Berry-phase polarisation, 31 runs (20 atoms, 180 k-points, spin-polarised): 7.7 to 52 min each on 16 vCPUs (AMD EPYC), summing to 13 h.", "r²SCAN single point with Berry-phase polarisation, with its SCF unconverged, 3 runs (20 atoms, 180 k-points, spin-polarised): 8.6 to 11 min each on 16 vCPUs (AMD EPYC), summing to 29 min.", "HSE06 single point, with its SCF unconverged, 2 runs (20 atoms, 36 k-points, spin-polarised): 2.5 to 3.3 min each on 16 vCPUs (AMD EPYC).", "PBEsol+U single point, 4 runs (20 atoms, spin-polarised): from 24 s (18 k-points, light settings) to 4.2 min (36 k-points) on 4 vCPUs (AMD EPYC), summing to 6.5 min.", "PBEsol+U single point (20 atoms, 108 k-points, spin-polarised): 49 s on 16 vCPUs (AMD EPYC).", "PBEsol+U search for the lowest filling of the orbitals, 2 runs (20 atoms, 8 k-points, spin-polarised, light settings): 19 s to 3.0 min each on 4 vCPUs (AMD EPYC).", "PBEsol+U single point with band energies, 3 runs (20 atoms, 108 k-points, spin-polarised): from 41 s (bands at 34 k-points) to 75 s (bands at 111 k-points) on 16 vCPUs (AMD EPYC), summing to 3.1 min.", "PBEsol+U DFPT permittivity and Born charges with their ground state (20 atoms, 60 k-points, 576-point k-mesh for the field's response in a reduced basis, spin-polarised): 8.2 min on 32 vCPUs (Intel Xeon).", "Together these used 247 vCPU-hours."]}}